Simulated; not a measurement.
{"formula": "Ba4Ag3Ga", "space_group": "Pmm2", "property": "plasma frequency and Fermi velocity", "method": {"name": "r²SCAN", "program": "The DFT code and BoltzTraP2 26.3.1", "known_error": "In our tests on 28 metals, its plasma frequencies missed the measured ones by 13% in the median and were mostly too high, most of all in the magnets Fe and FeSn, at 1.7 and 2.6 times the measured."}, "notes": ["BoltzTraP2 interpolated the bands from 336 irreducible k-points. The sums over the Fermi surface are at 300 K, without spin–orbit coupling. The plasma frequency is Drude's, unscreened. All electrons are taken to have one mean free path λ, which isn't calculated. Correlations that make electrons heavier are left out."], "values": {"plasma_frequency_eV": 2.54, "rms_fermi_velocity_1e5_m_per_s": 3.74, "resistivity_times_mean_free_path_1e-16_ohm_m2": 30.6, "lowest_plasma_frequency_eV": 1.33, "highest_plasma_frequency_eV": 3.01, "resistivity_times_mean_free_path_along_best_axis_1e-16_ohm_m2": 22.3, "resistivity_times_mean_free_path_along_worst_axis_1e-16_ohm_m2": 91.5}, "structure": {"cell": {"a": 4.735, "b": 4.963, "c": 12.321}, "sites": [["Ba", "1a", 0, 0, 0], ["Ba", "1b", 0, 0.5, 0.2775], ["Ba", "1c", 0.5, 0, 0.501], ["Ba", "1d", 0.5, 0.5, 0.7818], ["Ag", "1a", 0, 0, 0.7024], ["Ag", "1b", 0, 0.5, 0.5758], ["Ag", "1c", 0.5, 0, 0.1932], ["Ga", "1d", 0.5, 0.5, 0.0785]], "relaxed_in": "r²SCAN", "starting_structure": "a calculated one from the Alexandria database"}, "ground_state": {"method": "r²SCAN", "program": "dft", "energy_above_hull_meV_per_atom": 34, "magnetic_order": "none"}, "notes_on_the_results": {"notes": ["The plasma frequency is 3.01 eV along a, 2.91 along b and 1.33 along c, with a root mean square of 2.54. On their own k-mesh, these sums have 0.64 states per eV and atom at the Fermi level.", "The resistivity times λ is 22.3 × 10⁻¹⁶ Ω m² along a, 23.6 along b and 91.5 along c, with a harmonic mean of 30.6."]}, "run_times": {"this_property": ["r²SCAN single point with band energies (8 atoms, 168 k-points, bands at 63 k-points): 28 s on 4 vCPUs (AMD EPYC).", "r²SCAN single point with band energies, 4 runs (8 atoms, 168 k-points): from 13 s (bands at 140 k-points) to 32 s (bands at 320 k-points) on 16 vCPUs (AMD EPYC), summing to 99 s.", "BoltzTraP2, band interpolation and Boltzmann transport, 3 runs (8 atoms, 7 bands): from 4 s (63 irreducible k-points) to 5 s (336 irreducible k-points) on 4 vCPUs (AMD EPYC), summing to 13 s.", "Together these used 29 vCPU-minutes."]}}